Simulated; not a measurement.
{"step": "Al(CH3)3* → Al(CH3)2* + CH3*", "covered_by": "iPr-dad*, 2 in the cell, or 1.2 a nm²", "abbreviations": {"iPr-dad": "1,4-diisopropyl-1,4-diazabutadiene, C8H16N2"}, "face": "NiAl(110)", "about": "Part of a network of reactions for the thermal atomic layer deposition of NiAl on itself. The slab was cut from the crystal at rev-vdW-DF2's lattice (a = 2.881 Å), and is 6.2 Å thick, with its lowest 50% of atoms held and Al and Ni outermost. In rev-vdW-DF2 it had the lowest surface energy of 8 endings of 5 low-index faces that aren't polar, each in its smallest cell, at chemical potentials midway between those of the film's equilibria with its two neighbouring solids. In rev-vdW-DF2's tests of this slab with Cl, CO and an adatom, a finer k-mesh than the energies' moved an energy of adsorption by up to 0.02 eV (1.2%), a wider cell (where the site was the same) by 0.01 eV (1.1%), and more held layers by 0.04 eV (2.9%), where the percentages are of those energies' mean size.", "method": "Plane-wave PAW DFT in our DFT code. rev-vdW-DF2 made the structures and vibrations, from starts that learned potentials proposed, and r²SCAN+rVV10, optB88-vdW and RPBE are single points on those structures. optB88-vdW is close kin to rev-vdW-DF2, so their agreement shows little. RPBE has no dispersion, so it binds large fragments too weakly, to the slab and to each other. A star marks what is adsorbed. Energies are electronic, with no zero-point energy unless they say so. PET-MAD ran with D3 dispersion. The slab is Al56Ni56, with its lowest 56 atoms held, in a cell of 1.64 nm² by 25 Å, with a dipole correction. Its k-mesh is 2×2 shifted for structures and 3×3 for energies, which are extrapolated from a Gaussian smearing of 0.2 eV. Each energy had a search for lower electronic states. rev-vdW-DF2's also tested for a magnet, and the other methods have spin only where it found one. In a bond or a structure the slab's atoms are marked (s) and the layer's (l), and z is from the slab's highest atom under the layer alone. Atoms count as bonded within 1.22 times the sum of their covalent radii plus 0.1 Å, and hollows of different stacking aren't told apart. Wavenumbers are with the slab held still, so by the reduced mass the stretch of a bond to one of its atoms is too low, by up to about half where that atom is much the lighter. The layer is held still too, so the stretch of a heavy atom's bond to one of its light atoms can be several times too low. The layer's copies are spectators, and whatever the equation names is added to them. Every structure has that same count, which stay whole on the slab but are arranged anew, and its energy is taken against the layer alone, as its own search arranged it, which needn't be the lowest way. What is added can squeeze the spectators into the rest of a small cell, which can cost more than on a wide face at this coverage. Only a metal atom that is added, bare or in a complex, may bond to spectators, and not if one of its ligands is their like. Any other bond to one counts as another species, and so as another step. Whether such a layer would form, or last at a process's temperature, isn't tested here. Each reactant and product is at its lowest found, in a cell of its own with the whole layer. But Al(CH3)3* was sought by landing the free molecule, so a lower form may lie behind a barrier. A path may pass through such a form, and the values still count from the given one.", "the_layer_alone_in_rev-vdW-DF2": {"copies_by_their_bonds": {"C to 1 Ni; N to 1 Al; N to 1 Al and 1 Ni": 2}}, "search": "The learned potential PET-MAD began 18 scans and 40 guesses with the bonds half made, tried tops in 64 further arrangements of the spectators, and refined the lowest. DFT tried 3 of its lowest paths, and a lower one may exist. Moves between sites, of the spectators too, are taken to be faster than the step.", "known_errors": ["Against 15 barriers of small molecules on Ru, Rh, Ir and NiAl, derived from measurements (three are those of functionals that match molecular beams, one of them RPBE), the mean absolute error was 0.41 eV (46% of the mean size) in rev-vdW-DF2, 0.50 (55%) in r²SCAN+rVV10, 0.35 (39%) in optB88-vdW and 0.16 (18%) in RPBE. On average rev-vdW-DF2 put the 7 from the gas 0.56 eV (77%) too low, the 5 splittings on the surface 0.29 eV (31%) too low and the 3 recombinations 0.28 eV (22%) too high. In rev-vdW-DF2, 29 differences between them of over 0.2 eV (0.87 on average) were 58% off, and 86% had the right sign. So rev-vdW-DF2 missed our pass mark (0.2 eV and 25%, with differences under 50% off and 85% right in sign). RPBE met it. Trends between faces are barely tested. No measured case had a halogen, a precursor or a large ligand, or was on Mo or a silicide.", "In all 26 whole reactions that were checked against tabulated enthalpies (of metal halides, carbonyls and RuO₄), all four methods put the way from the gaseous precursor to the film too far uphill, by a mean 1.6 to 1.9 eV a molecule (47% to 57% of the mean size). Their spread doesn't show this error, and how it's shared among the steps is unknown.", "That check is of clean faces. Among spectators only two values were checked, water's binding among O on Ru and CO's barrier to burning among O on Rh (with 0.44 of a layer, against the measured 0.5), and the mean absolute error was 0.18 eV (20% of the mean size) in rev-vdW-DF2, 0.33 (37%) in r²SCAN+rVV10, 0.18 (21%) in optB88-vdW and 0.27 (30%) in RPBE. These are too few for a pass.", "A lower arrangement may exist. A fragment that is no step's reactant has seldom had such a start.", "Of 161 random states and tops on covered faces, a search twice as long from another seed found one lower by over 0.1 eV for 29 (18%), by 1.12 eV at most, and only a higher one for 25. It found one for 1 of the 2 that had none.", "In 14 random cases with no spin in the narrower cells, VASP's r²SCAN+rVV10 gave the saddles' heights over their two ends within 0.008 eV of this program's on average (1.0% of their mean size), and 0.04 eV at worst."], "outcome": "The top is a saddle that was converged on DFT's forces, with a negative curvature along its mode. DFT relaxations from its two sides gave the structures before and after it. Those could stop at 0.05 eV/Å, so either may be a shelf and no true minimum.", "top_above_the_reactants_eV": {"covered": {"rev-vdW-DF2": 0.19, "r²SCAN+rVV10": 0.08, "optB88-vdW": 0.3, "RPBE": 0.25, "range": "0.22 eV, 107% of their mean size (0.22 eV without RPBE)"}, "clean": {"rev-vdW-DF2": 0.13, "r²SCAN+rVV10": 0.06, "optB88-vdW": 0.21, "RPBE": 0.19}}, "top_above_the_free_molecule_eV": {"covered": {"rev-vdW-DF2": -0.84, "r²SCAN+rVV10": -1.07, "optB88-vdW": -0.87, "RPBE": 0.72, "range": "1.79 eV, 205% of their mean size (0.23 eV without RPBE)", "signs": "differ, but only by RPBE's"}, "clean": {"rev-vdW-DF2": -0.78, "r²SCAN+rVV10": -1.02, "optB88-vdW": -0.73, "RPBE": 0.24}}, "top_above_the_products_eV": {"covered": {"rev-vdW-DF2": 0.3, "r²SCAN+rVV10": 0.4, "optB88-vdW": 0.27, "RPBE": 0.29, "range": "0.13 eV, 41% of their mean size (0.13 eV without RPBE)"}, "clean": {"rev-vdW-DF2": 0.24, "r²SCAN+rVV10": 0.33, "optB88-vdW": 0.2, "RPBE": 0.27}}, "reaction_energy_eV": {"covered": {"rev-vdW-DF2": -0.12, "r²SCAN+rVV10": -0.31, "optB88-vdW": 0.04, "RPBE": -0.04, "range": "0.35 eV, 275% of their mean size (0.35 eV without RPBE)", "signs": "differ"}, "clean": {"rev-vdW-DF2": -0.11, "r²SCAN+rVV10": -0.26, "optB88-vdW": 0.0, "RPBE": -0.08}}, "rise_of_the_top_from_the_clean_face_eV": {"rev-vdW-DF2": -0.05, "r²SCAN+rVV10": -0.05, "optB88-vdW": -0.14, "RPBE": 0.49, "range": "0.63 eV, 345% of their mean size (0.09 eV without RPBE)", "signs": "differ, but only by RPBE's"}, "entrance": "PET-MAD pressed the molecule through the layer onto the slab and lifted it off in several ways, and DFT relaxed only the highest point of the lowest one or two, with the height of its centre held and springs that keep its bonds from stretching far, which can raise it. A point whose layer then moved by over 0.8 Å is passed over, so the easiest way in may be lower. It lay 6.1 Å from the slab, and at -0.16 eV against the free molecule in rev-vdW-DF2. So no clear barrier over the gas was seen, but the potential may hide one further in. The layer moved by up to 0.6 Å in that relaxation, so a point further in may lie higher.", "rates": {"about": "By transition-state theory, at kT/h over the highest in free energy of the top and the two sides, with no tunnelling, diffusion or count of equivalent paths. Where two fragments meet, a constant is per site, and is to be multiplied by both coverages. The adsorbate's atoms vibrate harmonically on a rigid slab, with imaginary modes and those under 50 cm⁻¹ raised to that, which understates the entropy of what is loosely bound. They leave out the layer's own vibrations and the entropy of its arrangements.", "°C": [200, 300, 400], "forward": {"rev-vdW-DF2_zero_point_change_to_the_top_eV": -0.02, "rev-vdW-DF2_prefactor_over_the_top_at_300_°C_per_s": "3.3e+12", "log10_rate_constant_per_s": {"rev-vdW-DF2": [10.8, 11.1, 11.3], "r²SCAN+rVV10": [11.8, 12.0, 12.1], "optB88-vdW": [9.5, 10.0, 10.4], "RPBE": [10.1, 10.5, 10.8], "range": [2.3, 2.0, 1.7], "range_without_RPBE": [2.3, 2.0, 1.7]}}, "backward": {"rev-vdW-DF2_zero_point_change_to_the_top_eV": 0.0, "rev-vdW-DF2_prefactor_over_the_top_at_300_°C_per_s": "6.8e+12", "log10_rate_constant_per_s": {"rev-vdW-DF2": [9.6, 10.1, 10.6], "r²SCAN+rVV10": [8.6, 9.3, 9.9], "optB88-vdW": [10.0, 10.5, 10.8], "RPBE": [9.7, 10.2, 10.6], "range": [1.4, 1.2, 0.9], "range_without_RPBE": [1.4, 1.2, 0.9]}}, "from_the_gas": {"about": "Of an ideal gas that is trapped at every collision, and then either leaves or takes this step, on 15 sites a nm². It assumes a free way to where the path begins, which may be a ready hole in the layer, so the real chance may be orders of magnitude lower.", "collisions_per_site_and_s_at_10_Pa": [9500.0, 8600.0, 8000.0], "log10_chance_per_collision_if_the_way_in_is_free": {"rev-vdW-DF2": [0.0, 0.0, 0.0], "r²SCAN+rVV10": [0.0, 0.0, 0.0], "optB88-vdW": [0.0, 0.0, 0.0], "RPBE": [-13.3, -11.8, -10.7], "range": [13.3, 11.8, 10.7], "range_without_RPBE": [0.0, 0.0, 0.0]}}}, "in_rev-vdW-DF2": {"apart": {"Al(CH3)3*": "Al to 1 Al and 1 Ni", "Al(CH3)2*": "Al to 2 Al and 2 Ni", "CH3*": "C to 1 Al and 2 Ni"}, "along_the_path": {"before": {"eV_against_the_top_on_the_structures_mesh": -0.08, "parting_Al1–C2_Å": 2.29, "bonded": "Al to 2 Al and 2 Ni; C to 1 Ni"}, "top": {"eV_against_the_top_on_the_structures_mesh": 0.0, "parting_Al1–C2_Å": 2.93, "bonded": "Al to 2 Al and 2 Ni; C to 1 Al and 1 Ni"}, "after": {"eV_against_the_top_on_the_structures_mesh": -0.1, "parting_Al1–C2_Å": 3.7, "bonded": "Al to 2 Al and 2 Ni; C to 1 Al and 1 Ni"}}, "at_the_top": {"bonds_to_the_slab_Å": {"Al1–Ni(s)": [2.42, 2.67], "Al1–Al(s)": [2.94, 3.0], "C2–Ni(s)": [2.08], "C2–Al(s)": [2.54]}, "own_bonds_Å": {"Al1–C6": 2.0, "Al1–C10": 2.0}, "bader_charge_e": 0.06, "bader_charges_e": {"Al1": 1.96, "C2": -0.41, "C6": -0.69, "C10": -0.69}, "work_function_eV": {"the_layer_alone": 3.62, "with_it": 3.67}, "wavenumbers_cm-1": "78i 63 73 79 100 125 139 146 158 168 234 256 357 548 552 553 585 624 632 669 719 1153 1162 1175 1367 1385 1386 1391 1395 1405 2800 2884 2901 2903 2931 2967 2969 2986 3000", "to_the_nearest_spectators_Å": ["H3–H(l) 2.32", "H11–H(l) 2.49"], "structure_Å": "Al1 0.00 0.00 1.87; C2 -2.65 -1.23 1.67; H3 -3.41 -2.04 1.71; H4 -1.86 -1.57 2.37; H5 -3.13 -0.34 2.13; C6 -0.70 1.43 3.07; H7 -1.22 2.28 2.61; H8 0.18 1.83 3.61; H9 -1.36 0.99 3.84; C10 0.75 -1.44 3.04; H11 1.75 -1.10 3.37; H12 0.13 -1.53 3.95; H13 0.88 -2.44 2.60; Al(s) -1.48 1.52 -0.25; Al(s) 0.89 -1.87 -0.22; Ni(s) 0.85 0.59 -0.32; Ni(s) -1.55 -0.97 -0.08; Al(s) -3.85 -0.08 -0.25; H(l) -4.12 -3.95 2.82; H(l) 3.54 -2.52 4.37"}}, "notes": ["Some of the clean face's values are from a cell of another width.", "In RPBE the reactant lies above the free molecule at this structure, so barriers and rates from that state mean little there."], "run_times": ["a search for a fragment's layers with the learned potential PET-MAD (268 atoms): 5,467 s on 16 vCPUs (AMD EPYC).", "anneals by molecular dynamics, and relaxations with a learned potential, and not DFT (164 atoms): 91 s on one shared H100.", "relaxations with a learned potential, and not DFT (164 atoms): 1 s on one shared H100.", "rev-vdW-DF2 relaxation of a slab in our DFT code, 4 runs (164 atoms): 470 to 652 s each on 16 vCPUs (AMD EPYC).", "rev-vdW-DF2 single point on a slab in our DFT code, with a search for lower electronic states, 4 runs (164 to 177 atoms): 64 to 855 s each on 16 vCPUs (AMD EPYC, Intel Xeon).", "a search for a fragment's poses with the learned potential PET-MAD (125 atoms): 1,481 s on 16 vCPUs (Intel Xeon).", "a search for a step's saddles with the learned potential PET-MAD, 2 runs (125 to 177 atoms): 1,194 to 2,626 s each on 16 vCPUs (AMD EPYC, Intel Xeon).", "a search for a fragment's poses among spectators with the learned potential PET-MAD (177 atoms): 1,761 s on 16 vCPUs (AMD EPYC).", "rev-vdW-DF2 search for a saddle and its ends in our DFT code, with the learned potential PET-MAD choosing the steps (177 atoms): 4,888 s on 16 vCPUs (Intel Xeon).", "r²SCAN+rVV10 single point on a slab in our DFT code, with a search for lower electronic states, 2 runs (164 to 177 atoms): 257 to 606 s each on 16 vCPUs (AMD EPYC, Intel Xeon).", "optB88-vdW single point on a slab in our DFT code, with a search for lower electronic states, 2 runs (164 to 177 atoms): 161 to 214 s each on 16 vCPUs (Intel Xeon).", "RPBE single point on a slab in our DFT code, with a search for lower electronic states, 2 runs (164 to 177 atoms): 100 to 276 s each on 16 vCPUs (Intel Xeon).", "rev-vdW-DF2 force constants of an adsorbate by finite differences in our DFT code, 3 runs (177 atoms): 1,763 to 2,919 s each on 16 vCPUs (Intel Xeon)."]}